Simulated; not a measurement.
{"formula": "Ba6Bi3P", "space_group": "P2_1/c", "property": "refractive index and optical absorption", "method": {"name": "r²SCAN with spin–orbit coupling, by independent particles, with the shift that would give HSE06's gap without the coupling, and without excitons, local fields or phonons", "program": "dft", "known_error": "In our tests it missed 15 measured gaps of compounds of Tl, Pb or Bi by 0.4 eV on average, mostly too low, and eight refractive indices were 4% too high."}, "notes": ["Each transition is smeared by 0.1 eV, which limits how well an onset is placed.", "The remaining notes are on the crystal's structure and ground state.", "The ground state's two gaps alone don't show whether spin–orbit coupling has inverted the bands.", "Without spin–orbit coupling, the gap in r²SCAN+rVV10 of a compound of Pb, Bi or Po can be far wider than the real one, as it is in PbTe and Bi₂Te₃.", "With spin–orbit coupling a gap in r²SCAN+rVV10 is usually too narrow, unless the bands are inverted, so it needn't be nearer the real one than the gap without."], "values": {"refractive_index_at_long_wavelengths": 3.07, "electronic_permittivity": 9.42, "refractive_index_at_589_nm": 3.27, "refractive_index_at_589_nm_by_polarisation": {"along b": 3.22, "at 6° from a": 3.2, "nearly perpendicular to the ab plane": 3.4}, "birefringence_at_long_wavelengths": 0.11, "birefringence_at_589_nm": 0.199, "abbe_number": null, "onset_of_direct_absorption_at_1_per_μm_eV": 0.93, "onset_above_band_gap_eV": 0.23, "onset_of_direct_absorption_at_10_per_μm_eV": 1.49, "direct_absorption_at_589_nm_per_μm": 32, "efficiency_of_an_ideal_solar_cell_0.5_μm_thick_by_direct_absorption_percent": 20.4}, "structure": {"cell": {"a": 8.452, "b": 9.137, "c": 14.662, "beta": 125.08}, "sites": [["Ba", "4e", 0.1306, 0.1784, 0.4348], ["Ba", "4e", 0.2578, 0.6986, 0.4299], ["Ba", "4e", 0.4022, 0.069, 0.2613], ["Bi", "2a", 0, 0, 0], ["Bi", "4e", 0.221, 0.0812, 0.7491], ["P", "2d", 0.5, 0, 0.5]], "relaxed_in": "r²SCAN+rVV10", "starting_structure": "a calculated one from the Alexandria database"}, "ground_state": {"method": "r²SCAN+rVV10", "program": "dft", "energy_above_hull_meV_per_atom": 51, "magnetic_order": "none"}, "notes_on_the_results": {"notes": ["Every transition is moved up by 0.11 eV, which without the coupling would make the least direct gap 0.97 eV, as in HSE06. The coupling narrows r²SCAN's least direct gap by 0.26 eV, to 0.60 eV, which the shift makes 0.72 eV. It narrows r²SCAN's band gap by 0.28 eV, and the same change turns the 0.97 eV in HSE06 into 0.70 eV.", "The polarisations' onsets lie close together: their spread, from where one reaches 1 per μm to where all do, is 0.06 eV.", "Up to 8 eV, the mean ε₂, smoothed by 0.1 eV, has a peak of 9.7 at 2.1 eV.", "Light of 589 nm lies above the direct gap, so the index there is the real part of a complex one, which we haven't tested and which can change fast with the wavelength. The mean index doesn't rise from 656 nm to 486, where it is 3.56 and 2.92, so it has no Abbe number.", "Sunlight (AM1.5G) offers 60.8 mA/cm² above the band gap of 0.70 eV, of which a film 500 nm thick on a mirror, with no reflection at its front, absorbs 53.0. With only the radiative loss of a perfect absorber with that gap, a film's efficiency would be 20.4%.", "Without the coupling, by the same functional and shift, absorption would reach 1 per μm at 1.17 eV, which is 0.20 eV above its band gap of 0.97 eV; the spread between polarisations would be 0.15 eV; at 589 nm the absorption would be 30 per μm and the index 3.68; a film's efficiency would be 26.6%."]}, "run_times": {"this_property": ["r²SCAN single point (20 atoms, 12 k-points): 21 s on 4 vCPUs (AMD EPYC).", "r²SCAN single point (20 atoms, 54 k-points): 18 s on 16 vCPUs (AMD EPYC).", "r²SCAN single point with band energies, 2 runs (20 atoms, 24 k-points): 22 s (bands at 27 k-points) and 43 s (bands at 78 k-points) on 16 vCPUs (AMD EPYC).", "HSE06 single point with band energies (20 atoms, 8 k-points, bands at 4 k-points): 30 s on 32 vCPUs (AMD EPYC).", "r²SCAN+SOC single point with band energies (20 atoms, 24 k-points, with a search for the band edges over many further k-points): 56 s on 16 vCPUs (AMD EPYC).", "r²SCAN+SOC ground state and band symmetries (20 atoms, 4×4×4 k-mesh): 12 min on 16 vCPUs (AMD EPYC).", "r²SCAN+SOC single point with independent-particle optics (20 atoms, 24 k-points, 192-point k-mesh for the optics, 642 bands): 17 min on 16 vCPUs (AMD EPYC).", "r²SCAN single point with independent-particle optics, 2 runs (20 atoms, 321 bands): 62 s (36 k-points, 18-point k-mesh for the optics, k·p interpolation between the k-points) and 2.3 min (24 k-points, 192-point k-mesh for the optics) on 16 vCPUs (AMD EPYC).", "Together these used 9.4 vCPU-hours."]}}